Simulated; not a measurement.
{"series": "Core levels after adsorption of the hydrides of group 15 on bare Ru(0001)", "what_changes": "the element", "about": "These values are gathered from the members' own records, and the series may have further members that aren't given here. A pair of members is compared in the methods that have both. The methods disagree on it if two put it in opposite orders, each by more than any stated margin, and it's otherwise too close to tell if one is within that margin. Signs are counted likewise. A percentage is null where the mean size is within the margin. Agreement between methods doesn't show that they're right.", "quantities": [{"quantity": "shift of the named atom's line from the free molecule's, in eV", "methods_and_checks": ["Plane-wave PAW DFT in VASP 6.6.1, as the difference of total energies with and without a core hole, corrected on a surface for the hole's periodic images. Each functional takes the same structure, which r²SCAN+rVV10 in our DFT code relaxed, mostly from a learned potential's proposal. Each element's binding energies are tied to one measured line, so the functionals' agreement on their size shows little, and it's their changes between members that test them. The runs have a frozen core, and on our test molecules r²SCAN's 2p shifts of Al, Si, P and S were on average 6 to 7% larger than all-electron PySCF's, by up to 0.6 eV, and some metals' were off by as large a share or more. A small shift whose initial- and final-state parts nearly cancel can be off by a larger one. A member with unlike atoms of an element gives the sort that its note names. Unless the quantity names an element, that atom can be of another element from one member to the next, as the one that binds comes first. Outside metals each face has its own zero, its vacuum level, so a change of binding energy between faces includes that of their potentials, and spectra wouldn't show it as it stands. Members can differ in their site and coverage, and their own records have the known errors."], "members": [{"member": "NH3", "note": "1s of N in NH3, bonded to 3 H, and to Ru of the surface; counted from free NH3's N bonded to 3 H", "r²SCAN": -0.54, "RPBE": -0.75, "PBEsol": -0.49}, {"member": "PH3", "note": "2p3/2 of P in PH3, bonded to 3 H, and to Ru of the surface; counted from free PH3's P bonded to 3 H; its sort is unchecked against measurements", "r²SCAN": -1.34, "RPBE": -1.54, "PBEsol": -1.32}, {"member": "AsH3", "note": "3d5/2 of As in AsH3, bonded to 3 H, and to Ru of the surface; counted from free AsH3's As bonded to 3 H; its sort is unchecked against measurements", "r²SCAN": -1.43, "RPBE": -1.62, "PBEsol": -1.39}], "agreement": {"margin": 0.1, "all methods": {"on_each_member's_sign": {"agree": 3, "disagree": 0}, "on_each_pair's_order": {"agree": 2, "disagree": 0, "too_close_to_tell": 1}}, "RPBE against r²SCAN": {"on_each_member's_sign": {"agree": 3, "disagree": 0}, "on_each_pair's_order": {"agree": 2, "disagree": 0, "too_close_to_tell": 1}, "mean_difference": -0.2, "mean_absolute_difference_as_percent_of_the_mean_size": 18.1, "mean_absolute_difference_in_changes_between_members_as_percent_of_their_mean_size": 2.2}, "PBEsol against r²SCAN": {"on_each_member's_sign": {"agree": 3, "disagree": 0}, "on_each_pair's_order": {"agree": 2, "disagree": 0, "too_close_to_tell": 1}, "mean_difference": 0.0367, "mean_absolute_difference_as_percent_of_the_mean_size": 3.3, "mean_absolute_difference_in_changes_between_members_as_percent_of_their_mean_size": 3.4}}}, {"quantity": "shift from the substrate's own line, of a surface atom that the species has changed, in eV", "methods_and_checks": ["Plane-wave PAW DFT in VASP 6.6.1, as the difference of total energies with and without a core hole, corrected on a surface for the hole's periodic images. Each functional takes the same structure, which r²SCAN+rVV10 in our DFT code relaxed, mostly from a learned potential's proposal. Each element's binding energies are tied to one measured line, so the functionals' agreement on their size shows little, and it's their changes between members that test them. The runs have a frozen core, and on our test molecules r²SCAN's 2p shifts of Al, Si, P and S were on average 6 to 7% larger than all-electron PySCF's, by up to 0.6 eV, and some metals' were off by as large a share or more. A small shift whose initial- and final-state parts nearly cancel can be off by a larger one. A member with unlike atoms of an element gives the sort that its note names. Unless the quantity names an element, that atom can be of another element from one member to the next, as the one that binds comes first. Outside metals each face has its own zero, its vacuum level, so a change of binding energy between faces includes that of their potentials, and spectra wouldn't show it as it stands. Members can differ in their site and coverage, and their own records have the known errors."], "members": [{"member": "NH3", "note": "3d5/2 of surface Ru bonded to 9 Ru, and to N of the species", "r²SCAN": -0.15, "RPBE": -0.15, "PBEsol": -0.13}, {"member": "PH3", "note": "3d5/2 of surface Ru bonded to 9 Ru, and to P of the species; its sort is unchecked against measurements", "r²SCAN": -0.28, "RPBE": -0.27, "PBEsol": -0.28}, {"member": "AsH3", "note": "3d5/2 of surface Ru bonded to 9 Ru, and to As of the species; its sort is unchecked against measurements", "r²SCAN": -0.27, "RPBE": -0.26, "PBEsol": -0.26}], "agreement": {"margin": 0.1, "all methods": {"on_each_member's_sign": {"agree": 3, "disagree": 0}, "on_each_pair's_order": {"agree": 2, "disagree": 0, "too_close_to_tell": 1}}, "RPBE against r²SCAN": {"on_each_member's_sign": {"agree": 3, "disagree": 0}, "on_each_pair's_order": {"agree": 2, "disagree": 0, "too_close_to_tell": 1}, "mean_difference": 0.00667, "mean_absolute_difference_as_percent_of_the_mean_size": 2.9, "mean_absolute_difference_in_changes_between_members_as_percent_of_their_mean_size": null}, "PBEsol against r²SCAN": {"on_each_member's_sign": {"agree": 3, "disagree": 0}, "on_each_pair's_order": {"agree": 2, "disagree": 0, "too_close_to_tell": 1}, "mean_difference": 0.01, "mean_absolute_difference_as_percent_of_the_mean_size": 4.3, "mean_absolute_difference_in_changes_between_members_as_percent_of_their_mean_size": null}}}]}